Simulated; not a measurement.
{"title": "Zn in place of Ga, by its depth in GaAs(001)-c(4×4)β, strained by −3.0% in its plane", "sort": "surface segregation", "process": "epitaxy on GaAs from the vapour, or its doping, pretreatment or contamination", "equation": "Zn (deep) + Ga (shallow) → Zn (shallow) + Ga (deep)", "surface": "GaAs(001)-c(4×4)β, strained by −3.0% in its plane: blocks of three As dimers on a whole layer of As. It is clean.", "series": [{"series": "surface segregation, as the strain changes (dopant: Zn; its sublattice: cation sites; crystal: GaAs; face: (001)-c(4×4)β; cover: none)", "what_changes": "the strain", "here": "strained by −3.0% in its plane"}, {"series": "surface segregation, as the dopant changes (its sublattice: cation sites; crystal: GaAs; face: (001)-c(4×4)β; cover: none; strain: strained by −3.0% in its plane)", "what_changes": "the dopant", "here": "Zn"}, {"series": "surface segregation, as the face changes (dopant: Zn; its sublattice: cation sites; crystal: GaAs; cover: none; strain: strained by −3.0% in its plane)", "what_changes": "the face", "here": "(001)-c(4×4)β"}], "method": {"slab": "The slab has 14 atomic layers, and was built, before its strain, at the bulk's r²SCAN+rVV10 lattice constants. Its lowest two layers are held, as is the underside's ending of H on three dangling bonds in four. The top's reconstruction and cover were chosen, and weren't tested against others. The dopant was relaxed from the lattice's sites. No other form, such as an interstitial, was searched for. For this record DFT relaxed all but the 28 held atoms of the slab's 122 (Ga₄₇ZnAs₆₂H₁₂), in a periodic cell of 10.96 by 10.96 Å at 90° (1.20 nm²) that is 32.5 Å high.", "dft": "Plane-wave PAW DFT in our DFT code, with a cutoff of 510 eV (around which the plane waves fade out), a 2×2 mesh of k-points shifted from Γ by 0.5 and 0.5 of a step, Gaussian smearing of 0.02 eV and a dipole correction. Structures were converged on r²SCAN+rVV10's own forces, to 0.03 eV/Å unless a doubt says otherwise, by our optimiser, in which a learned potential only chooses the next point. Each energy is then a single point with a search for lower electronic states, magnetic ones included. The values in HSE06-D3(BJ), rev-vdW-DF2 and RPBE are such single points on r²SCAN+rVV10's structures, and not those methods' own minima or saddles. RPBE has no dispersion term, so can put a state that dispersion binds, as it does a large adsorbed molecule, far too high.", "search": "Each slab was relaxed by DFT from the built lattice, with no search for rebuilt forms, so a lower form may exist."}, "known_errors": ["This sort of step missed our check against measurements. Against 6 measured segregation enthalpies on Si(001) and Ge(001), r²SCAN+rVV10 was off by 0.29 eV on average (53% of their mean size), and too low in 4. On the same structures the error was 0.30 eV (53%) in HSE06-D3(BJ), 0.26 eV (47%) in rev-vdW-DF2, 0.28 eV (51%) in RPBE. Of 9 differences over 0.3 eV between those cases, r²SCAN+rVV10 had the right sign in 8, and was off by 0.39 eV (72%) on average. The references are all one laboratory's, from growth that may not have reached equilibrium, and no compound was checked.", "On our structures, mostly of non-metals, VASP's single points repeated 133 of r²SCAN+rVV10's barriers to 0.008 eV on average (1% of their mean size), and 159 reaction energies to 0.012 eV (1%). A finer k-mesh moved such values by under 0.01 eV on average (under 1%), and by 0.17 eV at most.", "Segregation energies can depend more on the k-mesh than that average, where the dopant gives a carrier. A dopant can also give its carrier to the surface's own states, and its energy then needn't have levelled off by the deep reference's layer.", "Energies are electronic ones, extrapolated to no smearing, with no zero-point, thermal or entropy terms and no spin–orbit coupling. They hold for this slab and coverage, and the slab's size wasn't varied for this case."], "values": [{"quantity": "segregation energy to the third atomic layer", "definition": "The neutral slab's energy with the Zn atom there, less that with it in the ninth atomic layer, so it's negative where the shallower site is favoured. There is one Zn atom to 120 Å² of the face, so neither state is the dilute bulk's. Where a layer has several such sites, the lowest counts.", "eV": {"r²SCAN+rVV10": 0.02, "HSE06-D3(BJ)": -0.02, "rev-vdW-DF2": 0.08, "RPBE": 0.06}, "agreement": "The slab's 3 methods with dispersion lie on both sides of zero, and span 0.10 eV."}, {"quantity": "segregation energy to the fifth atomic layer", "definition": "As for the value before, at this site.", "eV": {"r²SCAN+rVV10": 0.0, "HSE06-D3(BJ)": -0.01, "rev-vdW-DF2": 0.0, "RPBE": -0.01}, "agreement": "The slab's 3 methods with dispersion span 0.01 eV."}, {"quantity": "segregation energy to the seventh atomic layer", "definition": "As for the value before, at this site.", "eV": {"r²SCAN+rVV10": -0.01, "HSE06-D3(BJ)": -0.02, "rev-vdW-DF2": -0.02, "RPBE": -0.02}, "agreement": "The slab's 3 methods with dispersion agree on the sign, and span 0.01 eV."}], "notes": ["HSE06-D3(BJ)'s values are less sure, since the program warned of the state “Zn in the ninth atomic layer” (gap may close).", "In HSE06-D3(BJ) the total moment of the state “Zn in the fifth atomic layer” and the state “Zn in the seventh atomic layer” doesn't fit the number of electrons, since levels are partly filled over the k-points. A state with a gap may lie lower in that method."], "states": {"about": "All of these are r²SCAN+rVV10's, unless a key names another method. An atom's number is its place in the cell, and a bonded neighbour is any atom within about 1.3 times the sum of the covalent radii, which at a saddle can be a mere contact. Bader's charges are left out where their basins were doubtful, and on a slab with covalent bonds between like atoms, where their signs can mislead. Löwdin's are on another scale, and are too positive by the electrons that their orbitals miss, as their mean shows. Atoms' moments are Hirshfeld's. A slab's gap and edges are those of the whole thin slab at its k-points, surface states and underside included, so they aren't the material's own. Those points omit Γ, so they can overstate even the slab's gap, and serve only to compare states. The dipole is the whole cell's, and is positive where its positive end is on top.", "each": [{"state": "Zn in the third atomic layer", "formula": "Ga₄₇ZnAs₆₂H₁₂", "forms_relaxed_by_dft": 3, "bonded_neighbours_Å": {"Zn18": "As7 2.40, As24 2.43, As25 2.45, As10 2.50"}, "loewdin_charges_e": {"Zn18": 1.24, "mean of all atoms": 0.03}, "gap_eV": {"r²SCAN+rVV10": 0.0, "HSE06-D3(BJ)": 0.03}, "dipole_e_Å": -0.59, "positions_Å": "As7 3.99 1.21 24.59; As10 6.86 4.14 24.29; Zn18 5.35 2.52 23.11; As24 6.78 1.32 21.55; As25 4.08 4.01 21.63"}, {"state": "Zn in the fifth atomic layer", "formula": "Ga₄₇ZnAs₆₂H₁₂", "forms_relaxed_by_dft": 3, "bonded_neighbours_Å": {"Zn36": "As28 2.38, As42 2.41, As43 2.41, As25 2.42"}, "loewdin_charges_e": {"Zn36": 1.27, "mean of all atoms": 0.03}, "gap_eV": {"r²SCAN+rVV10": 0.0, "HSE06-D3(BJ)": 0.0}, "dipole_e_Å": -0.58, "positions_Å": "As25 4.04 4.04 21.67; As28 6.77 6.77 21.26; Zn36 5.31 5.32 20.07; As42 6.75 4.04 18.61; As43 4.05 6.76 18.60"}, {"state": "Zn in the seventh atomic layer", "formula": "Ga₄₇ZnAs₆₂H₁₂", "forms_relaxed_by_dft": 3, "bonded_neighbours_Å": {"Zn52": "As42 2.40, As44 2.40, As60 2.41, As58 2.42"}, "loewdin_charges_e": {"Zn52": 1.27, "mean of all atoms": 0.03}, "gap_eV": {"r²SCAN+rVV10": 0.0, "HSE06-D3(BJ)": 0.0}, "dipole_e_Å": -0.5, "positions_Å": "As42 6.78 4.04 18.61; As44 9.55 6.80 18.60; Zn52 8.15 5.43 17.21; As58 9.51 4.08 15.74; As60 6.82 6.77 15.72"}, {"state": "Zn in the ninth atomic layer", "formula": "Ga₄₇ZnAs₆₂H₁₂", "forms_relaxed_by_dft": 3, "bonded_neighbours_Å": {"Zn68": "As57 2.39, As74 2.40, As60 2.40, As75 2.40"}, "loewdin_charges_e": {"Zn68": 1.27, "mean of all atoms": 0.03}, "moments_muB": {"cell": 0.4}, "gap_eV": {"r²SCAN+rVV10": 0.01, "HSE06-D3(BJ)": 0.09}, "dipole_e_Å": -0.43, "positions_Å": "As57 4.08 4.08 15.69; As60 6.79 6.78 15.72; Zn68 5.43 5.45 14.26; As74 6.77 4.07 12.83; As75 4.09 6.80 12.79"}]}, "run_times": ["r²SCAN+rVV10 relaxation in our DFT code, with the learned potential PET-MAD choosing the steps, 12 runs (122 atoms): 297 to 1,434 s each on 32 vCPUs (AMD EPYC, Intel Xeon).", "r²SCAN+rVV10 single point in our DFT code, with a search for lower electronic states, 12 runs (122 atoms): 155 to 563 s each on 32 vCPUs (AMD EPYC, AMD EPYC 9755, Intel Xeon).", "rev-vdW-DF2 single point in our DFT code, with a search for lower electronic states, 4 runs (122 atoms): 175 to 243 s each on 32 vCPUs (AMD EPYC 9755, Intel Xeon).", "RPBE single point in our DFT code, with a search for lower electronic states, 4 runs (122 atoms): 199 to 372 s each on 32 vCPUs (AMD EPYC 9755, Intel Xeon).", "HSE06-D3(BJ) single point in our DFT code, with a search for lower electronic states, 4 runs (122 atoms): 37 to 113 s each on one H100."]}